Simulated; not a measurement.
{"formula": "SmCoO3", "space_group": "Pnma", "property": "surface energy and band edges", "of": {"face": "(0 1 0)", "termination": "half a plane of Co, with O at 0.32 Å beneath it as cut"}, "method": {"name": "r²SCAN+U (U = 2.3 eV on Co) on a slab, with HSE06 for the band edges that are marked so", "program": "our DFT code", "known_error": "In our tests on ten faces, ionisation energies were on average 0.4 eV off in HSE06 and 0.8 in r²SCAN, and up to 1.1 and 1.7 too low (MgO), and seven faces' affinities 0.3 and 0.4 eV off on average, and up to 0.9 and 1.2; the surface energy is untested. No slab in those tests had a U."}, "notes": ["The slab has no spin, so any moment that Co would take up at the face is left out.", "The band edges are the crystal's own, and leave out the face's states in the gap.", "The cut leaves half of one plane on each side, and a face that ends in a whole plane can have very different values.", "The cut breaks 21.2 Co–O (1.92 to 1.93 Å) and 14.2 Sm–O (2.62 Å) bonds per nm², for the two new faces together.", "With a U, the d or f electrons at a face may have several states, and no other was sought.", "The band edges leave out the 4f levels of Sm, which may really lie in the gap and set the ionisation energy or the affinity.", "The slab is bare and stoichiometric. A learned potential (PET-OMat) chose its cut and starting positions, from which r²SCAN+U relaxed it, with its middle held. A reconstruction may have been missed.", "The remaining notes are on the crystal's structure and ground state.", "Sm is calculated as trivalent, with its 4f electrons held in the core, so their moment and levels are left out. Its PAW file is pslibrary's, regenerated with an added f projector that was set by agreement with VASP.", "Sm's empty 4f level may really lie below the conduction band, and narrow the gap.", "In a compound of low-spin Fe, Co or Ni without moments, the gap in r²SCAN+U can be too wide as well as too narrow."], "caution": "Some of these results are doubtful; see the notes after them.", "structure": {"cell": {"a": 5.359, "b": 7.49, "c": 5.271}, "sites": [["Sm", "4c", 0.0505, 0.25, 0.4888], ["Co", "4a", 0, 0, 0], ["O", "4c", 0.4858, 0.25, 0.5797], ["O", "8d", 0.2094, 0.5421, 0.7082]], "relaxed_in": "r²SCAN+U (U = 2.3 eV on Co)", "starting_structure": "a measured one from the Crystallography Open Database", "slab": {"atoms": 60, "thickness_A": 22.5, "surface_cell": {"a": 5.27, "b": 5.36, "gamma": 90.0}}}, "values": {"surface_energy_J_per_m2": 2.52, "ionisation_energy_eV": 6.35, "electron_affinity_eV": 4.56, "ionisation_energy_hse06_eV": 6.98, "electron_affinity_hse06_eV": 3.95, "gap_at_face_eV": 1.41, "filled_surface_states_above_valence_top_eV": 0.38, "tensile_surface_stress_averaged_over_directions_N_per_m": -1.3, "outer_atoms_move_out_from_slab_middle_A": {"Co": -0.14}}, "ground_state": {"method": "r²SCAN+U", "program": "our DFT code", "energy_above_hull_meV_per_atom": 0, "magnetic_order_without_4f_moments": "none"}, "notes_on_the_results": {"notes": ["The band edges in HSE06 rest on its gap for the crystal, of 3.03 eV. If this gap lies between the filled and the empty d levels of Co, HSE06 may overstate it, since in pyrite it sets such levels over 1 eV farther apart than GW does (Zhang and Jiang, 2021, Front. Chem. 9, 747972).", "Another cut of this face, which the learned potential puts about as low or lower, wasn't calculated to the end or failed a check."]}, "run_times": {"this_property": ["The learned potential PET-OMat, first guess at the structure, which DFT may not use (20 atoms): 10 s on 4 vCPUs (AMD EPYC).", "The learned potential PET-OMat, screening and relaxations of candidate slabs, 3 runs (at most 128 atoms): from 1.9 min (1 face) to 7.1 min (12 faces) on 16 vCPUs, summing to 11 min.", "Our DFT code, r²SCAN+U relaxation in a fixed cell, 6 runs (cell with vacuum): from 35 s to 1.9 min (both of those: 60 atoms, 12 k-points, 5 steps) on 16 vCPUs, summing to 6.7 min.", "Our DFT code, r²SCAN+U single point, 12 runs: from 19 s (80 atoms, 6 k-points, cell with vacuum) to 11 min (120 atoms, 66 k-points, cell with vacuum) on 16 vCPUs, summing to 23 min.", "Our DFT code, r²SCAN+U single point, 7 runs: from 8 s (20 atoms, 60 k-points) to 60 s (40 atoms, 9 k-points, cell with vacuum) on 4 vCPUs, summing to 3.1 min.", "Our DFT code, r²SCAN+U single point with band energies, 3 runs (cell with vacuum): from 84 s (60 atoms, 16 k-points, bands at 28 k-points) to 3.5 min (120 atoms, 6 k-points, bands at 17 k-points) on 16 vCPUs (Intel Xeon), summing to 6.5 min.", "Our DFT code, r²SCAN+U single point with band energies, 2 runs (20 atoms, bands at 1 k-point): 10 s (54 k-points) and 10 s (32 k-points) on 4 vCPUs (AMD EPYC).", "Our DFT code, HSE06 single point with band energies (20 atoms, 54 k-points, bands at 4 k-points): 3.6 min on 16 vCPUs (Intel Xeon).", "Our DFT code, HSE06 single point (80 atoms, 4 k-points, cell with vacuum): 28 min on 32 vCPUs (AMD EPYC).", "Our DFT code, HSE06 single point, 2 runs (40 atoms, cell with vacuum): 6.6 min (6 k-points) and 8.3 min (9 k-points) on 16 vCPUs (AMD EPYC).", "Together these used 33 vCPU-hours.", "These runs were for 5 cuts of its faces together."]}}